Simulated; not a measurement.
{"series": "Capture at the levels of V_Ti in rutile TiO₂", "what_changes": "the charge", "about": "These values are gathered from the members' own records, and the series may have further members that aren't given here. A pair of members is compared in the methods that have both. The methods disagree on it if two put it in opposite orders, each by more than any stated margin, and it's otherwise too close to tell if one is within that margin. Signs are counted likewise. A percentage is null where the mean size is within the margin. Agreement between methods doesn't show that they're right.", "quantities": [{"quantity": "the level above the valence band, in eV", "methods_and_checks": ["DFT, in supercells of 120 to 224 sites, with the screened hybrid HSE06, r²SCAN with 1/ε∞ of exact exchange (DD-r²SCAN), the middle-range hybrid HISS and plain r²SCAN. Each has its own band edges and its own curves, along the line between the two charges' minima. A small v is a vacancy. HSE06's levels passed their lab check, missing 55 measured ones, mostly in Si, Ge and GaN, by 0.13 eV on average (10% of the gap), while HISS's and r²SCAN's failed it. HSE06's differences within a host missed by 0.14 eV, nearly their own mean size, its only three in oxides were about 0.4 eV too shallow, and no gate oxide or silicon nitride was checked."], "members": [{"member": "(+1/0)", "note": "Its own record has further notes.", "HSE06": 1.66, "DD-r²SCAN": 1.74, "HISS": 1.64, "r²SCAN": 1.39}, {"member": "(0/-1)", "note": "Its own record has further notes.", "HSE06": 2.18, "DD-r²SCAN": 2.18, "HISS": 2.29, "r²SCAN": 1.74}], "agreement": {"margin": 0.03, "all methods": {"on_each_member's_sign": {"agree": 2, "disagree": 0}, "on_each_pair's_order": {"disagree": 0}}, "DD-r²SCAN against HSE06": {"on_each_member's_sign": {"agree": 2, "disagree": 0}, "on_each_pair's_order": {"disagree": 0}, "mean_difference": 0.04, "mean_absolute_difference_as_percent_of_the_mean_size": 2.1, "mean_absolute_difference_in_changes_between_members_as_percent_of_their_mean_size": 15.4}, "HISS against HSE06": {"on_each_member's_sign": {"agree": 2, "disagree": 0}, "on_each_pair's_order": {"disagree": 0}, "mean_difference": 0.045, "mean_absolute_difference_as_percent_of_the_mean_size": 3.4, "mean_absolute_difference_in_changes_between_members_as_percent_of_their_mean_size": 25.0}, "r²SCAN against HSE06": {"on_each_member's_sign": {"agree": 2, "disagree": 0}, "on_each_pair's_order": {"disagree": 0}, "mean_difference": -0.355, "mean_absolute_difference_as_percent_of_the_mean_size": 18.5, "mean_absolute_difference_in_changes_between_members_as_percent_of_their_mean_size": 32.7}}}, {"quantity": "the mean of the two charges' relaxation energies, in eV", "methods_and_checks": ["DFT, in supercells of 120 to 224 sites, with the screened hybrid HSE06, r²SCAN with 1/ε∞ of exact exchange (DD-r²SCAN), the middle-range hybrid HISS and plain r²SCAN. Each has its own band edges and its own curves, along the line between the two charges' minima. A small v is a vacancy. These missed their lab check: 20 in HSE06, mostly in GaN, were too large by 0.17 eV on average (53% of their mean), as an offset and not a factor, though changes within a host were good to 28%."], "members": [{"member": "(+1/0)", "note": "Its own record has further notes. r²SCAN's rests on an extended curve.", "HSE06": 1.28, "DD-r²SCAN": 1.22, "HISS": 1.39, "r²SCAN": 0.98}, {"member": "(0/-1)", "note": "Its own record has further notes. r²SCAN's rests on an extended curve.", "HSE06": 1.11, "DD-r²SCAN": 1.06, "HISS": 1.26, "r²SCAN": 0.76}], "agreement": {"margin": 0.03, "all methods": {"on_each_member's_sign": {"agree": 2, "disagree": 0}, "on_each_pair's_order": {"disagree": 0}}, "DD-r²SCAN against HSE06": {"on_each_member's_sign": {"agree": 2, "disagree": 0}, "on_each_pair's_order": {"disagree": 0}, "mean_difference": -0.055, "mean_absolute_difference_as_percent_of_the_mean_size": 4.6, "mean_absolute_difference_in_changes_between_members_as_percent_of_their_mean_size": 5.9}, "HISS against HSE06": {"on_each_member's_sign": {"agree": 2, "disagree": 0}, "on_each_pair's_order": {"disagree": 0}, "mean_difference": 0.13, "mean_absolute_difference_as_percent_of_the_mean_size": 10.9, "mean_absolute_difference_in_changes_between_members_as_percent_of_their_mean_size": 23.5}, "r²SCAN against HSE06": {"on_each_member's_sign": {"agree": 2, "disagree": 0}, "on_each_pair's_order": {"disagree": 0}, "mean_difference": -0.325, "mean_absolute_difference_as_percent_of_the_mean_size": 27.2, "mean_absolute_difference_in_changes_between_members_as_percent_of_their_mean_size": 29.4}}}, {"quantity": "the classical barrier to capturing an electron, in eV, where the level is in the gap and the curves give one under 2.5", "methods_and_checks": ["DFT, in supercells of 120 to 224 sites, with the screened hybrid HSE06, r²SCAN with 1/ε∞ of exact exchange (DD-r²SCAN), the middle-range hybrid HISS and plain r²SCAN. Each has its own band edges and its own curves, along the line between the two charges' minima. A small v is a vacancy. These missed their lab check: half of 16 in HSE06 were 0.12 to 2.3 eV where the measured activation energy is under 0.09, so a high one doesn't show that the real capture is slow."], "members": [{"member": "(+1/0)", "note": "Its own record has further notes. HSE06's, DD-r²SCAN's, HISS's and r²SCAN's rest on an extended curve.", "HSE06": 0.03, "DD-r²SCAN": 0.04, "r²SCAN": 0.01}, {"member": "(0/-1)", "note": "Its own record has further notes. DD-r²SCAN's and r²SCAN's rest on an extended curve.", "HSE06": 0.0, "DD-r²SCAN": 0.01, "HISS": 0.04, "r²SCAN": 0.03}]}, {"quantity": "the classical barrier to capturing a hole, in eV, where the level is in the gap and the curves give one under 2.5", "methods_and_checks": ["DFT, in supercells of 120 to 224 sites, with the screened hybrid HSE06, r²SCAN with 1/ε∞ of exact exchange (DD-r²SCAN), the middle-range hybrid HISS and plain r²SCAN. Each has its own band edges and its own curves, along the line between the two charges' minima. A small v is a vacancy. These missed their lab check: half of 16 in HSE06 were 0.12 to 2.3 eV where the measured activation energy is under 0.09, so a high one doesn't show that the real capture is slow."], "members": [{"member": "(+1/0)", "note": "Its own record has further notes.", "HISS": 0.06, "r²SCAN": 0.08}, {"member": "(0/-1)", "note": "Its own record has further notes."}]}]}